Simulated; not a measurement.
{"formula": "Ca2Ni16In", "space_group": "R3m", "property": "orbital make-up of the electronic states", "method": {"name": "r²SCAN, with Löwdin's projections of the states", "program": "our DFT code", "known_error": "In our tests on 61 crystals, our DFT code and VASP agreed within 0.05 eV on a centre and 1 point on a share nine times in ten, but another choice of orbitals often changes a share by 10 to 60% of itself, and typically moves a centre by 0.1 eV, or by 0.3 for an early metal's d and 0.7 for a metal's p."}, "notes": ["Our DFT code projects the states on free atoms' orbitals, made orthogonal by Löwdin's method, and our own script averages over energy, so counts and shares are approximate.", "A shell's centre is the mean energy of the middle 80% of its filled states, over all its element's atoms, and its marks are the means around their 10% and 90% points. Its count includes its share of the bonds, so a formally empty shell has one too.", "Energies are from the Fermi level, and states are counted down to −12 eV, or −17 for In 5s and In 5p. A shell may have gaps between its marks, so its centre is a mean and needn't be a level. Weight in a distant band can pull a mark far out, and the centre too.", "Densities of states are of both spins, and are converged to about 5%, except beside narrow peaks and in dips. Those at the Fermi level are averaged over about 0.1 eV, so beside a steep edge they take in its tail.", "The rest of the states lies in shells that aren't named, such as most elements' outer s, or in no orbital, as between the atoms. Most metals' empty p shells aren't projected on, so their neighbours' counts and shares take in part of that weight.", "The empty d shell of Ca is projected on for the shares, and not for the counts.", "The d shell of Ca is wide enough to take in part of the neighbours' states, so its weight at the Fermi level can be too high.", "These states are calculated without spin–orbit coupling, which would split In 5p.", "The remaining notes are on the crystal's structure and ground state.", "r²SCAN can give a metal moments that are too large, or that the real one lacks, and can choose the wrong order."], "values": {"filled_shells": {"Ni 3d": {"electrons_per_atom": 8.9, "centre_eV": -2.03, "lower_mark_eV": -3.7, "upper_mark_eV": -0.6}, "In 5s": {"electrons_per_atom": 1.3, "centre_eV": -7.19, "lower_mark_eV": -9.0, "upper_mark_eV": -2.8}, "In 5p": {"electrons_per_atom": 2.6, "centre_eV": -4.39, "lower_mark_eV": -6.9, "upper_mark_eV": -1.7}}, "states_at_the_fermi_level_per_eV_per_atom": 1.07, "mean_states_per_eV_per_atom_in_ranges_from_the_fermi_level": {"−1.5 to 0 eV": 1.96, "−0.3 to 0 eV": 1.04, "0 to 0.3 eV": 0.94, "0 to 1.5 eV": 0.58}, "shares_at_the_fermi_level_percent": {"Ni 3d": 89, "Ca 3d": 1, "In 5p": 1, "the rest": 8}, "states_at_the_fermi_level_per_eV_per_atom_of_its_element": {"Ca 3d": 0.13, "Ni 3d": 1.14, "In 5s": 0.1, "In 5p": 0.21}}, "structure": {"cell": {"a": 8.344, "c": 12.058}, "sites": [["Ca", "3a", 0, 0, 0], ["Ca", "3a", 0, 0, 0.3041], ["Ni", "3a", 0, 0, 0.5399], ["Ni", "9b", 0.1624, 0.8376, 0.4811], ["Ni", "9b", 0.1684, 0.8316, 0.137], ["Ni", "9b", 0.1679, 0.8321, 0.8264], ["Ni", "18c", -0.0003, 0.2976, 0.6469], ["In", "3a", 0, 0, 0.7444]], "relaxed_in": "r²SCAN", "starting_structure": "a calculated one from the Alexandria database"}, "ground_state": {"method": "r²SCAN", "program": "our DFT code", "energy_above_hull_meV_per_atom": 40, "magnetic_order": "ferromagnetic"}, "notes_on_the_results": {"notes": ["Within 1.5 eV of the Fermi level the density of states, per eV and atom and averaged over about 0.1 eV, is highest (2.68) at −1.10 eV. Within 1.5 eV of the Fermi level it is lowest (0.37) at +0.90 eV."]}, "run_times": {"this_property": ["Our DFT code, r²SCAN single point with density of states, 2 runs (19 atoms, 6×6×6 k-mesh, 11×11×11 k-mesh for the density of states, spin-polarised): 7.6 to 8.4 min each on 16 vCPUs (Intel Xeon).", "Of these, the runs added for the analysis of the shells (methods run: r²SCAN) used 2.0 vCPU-hours.", "Of these, the runs added for the analysis of the Fermi level (methods run: r²SCAN) used 2.3 vCPU-hours.", "A calculation may also rest on runs that weren't added for it."]}}